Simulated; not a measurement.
{"formula": "Ni5Ge3", "space_group": "C2/c", "property": "phonon spectrum", "method": {"name": "harmonic phonons by finite displacements in r²SCAN", "program": "The DFT code for the forces and phonopy 4.13 for the interpolation, with our own scripts for the force constants and sums", "known_error": "In our tests on crystals that r²SCAN makes metals without moments, the entropy at 298 K was typically 2% from the measured one and at worst 13% too low (13 crystals), the highest optical frequency at Γ, without any longitudinal shift, typically 4% and at worst 14% (14), and the zone's boundary wasn't tested."}, "notes": ["The force constants are from frozen waves at 6 distinct wavevectors, on a superlattice that is at least 12 Å across.", "The electrons are smeared by 0.15 eV, which weakens any anomaly that comes from the Fermi surface.", "The sums over the modes are given whether or not the crystal survives to each temperature, and leave out anharmonicity, thermal expansion and the electrons' part.", "The k-points can move a metal's low modes far: in our tests a denser mesh raised one by half in one metal, and made a large imaginary one real in another.", "An instability that the Fermi surface causes between the calculated wavevectors could be missed, as could a weak one to a uniform strain.", "The Debye temperature is that of a Debye spectrum with the same mean frequency, and can lie far from the usual one, which rests on the sound waves.", "The dispersion's lines are in the reciprocal axes of the conventional cell, and run from Γ up to the wave that doubles the primitive cell. A point with * is interpolated, which is least sure for the lowest branches, and can make a real mode imaginary.", "Wavevectors q are in the reciprocal axes of the conventional cell."], "structure": {"cell": {"a": 10.726, "b": 6.675, "c": 6.307, "beta": 120.93}, "sites": [["Ni", "4c", 0.25, 0.25, 0], ["Ni", "8f", 0.0729, 0.2437, 0.1455], ["Ni", "8f", 0.174, 0.4136, 0.5859], ["Ge", "4e", 0, 0.6033, 0.25], ["Ge", "8f", 0.1509, 0.0663, 0.5488]], "relaxed_in": "r²SCAN", "starting_structure": "a calculated one from the Materials Project"}, "values": {"has_imaginary_modes": false, "highest_frequency_cm-1": 321, "optical_frequencies_at_gamma_cm-1": [30, 39, 53, 61, 103, 110, 111, 121, 122, 122, 138, 142, 142, 150, 155, 158, 158, 158, 169, 170, 174, 178, 185, 193, 193, 197, 197, 211, 215, 217, 224, 226, 229, 238, 249, 257, 261, 268, 271, 275, 282, 301, 306, 306, 315], "frequencies_at_zone_boundary_cm-1": {"q = (1, 0, 1/2)": [52, 52, 64, 64, 71, 71, 88, 88, 114, 114, 118, 118, 120, 120, 127, 127, 151, 151, 155, 155, 169, 169, 173, 173, 182, 182, 194, 194, 206, 206, 211, 211, 223, 223, 235, 235, 240, 240, 250, 250, 266, 266, 272, 272, 299, 299, 319, 319], "q = (1/2, 1/2, 1/2)": [58, 60, 81, 87, 93, 94, 94, 100, 104, 113, 115, 118, 121, 126, 134, 138, 140, 141, 148, 152, 161, 164, 173, 173, 181, 184, 188, 198, 201, 202, 206, 208, 212, 214, 227, 228, 236, 244, 248, 256, 262, 273, 282, 294, 302, 306, 308, 318], "q = (1, 0, 0)": [60, 77, 78, 84, 86, 94, 98, 104, 105, 113, 115, 116, 116, 121, 122, 128, 142, 142, 158, 158, 161, 166, 175, 180, 182, 184, 187, 194, 198, 198, 207, 212, 213, 217, 218, 223, 235, 250, 252, 258, 270, 270, 281, 289, 300, 304, 310, 319], "q = (0, 0, 1/2)": [61, 61, 66, 66, 73, 73, 100, 100, 111, 111, 117, 117, 127, 127, 145, 145, 151, 151, 156, 156, 162, 162, 169, 169, 176, 176, 183, 183, 195, 195, 211, 211, 212, 212, 222, 222, 240, 240, 261, 261, 276, 276, 290, 290, 300, 300, 310, 310], "q = (1/2, 1/2, 0)": [63, 64, 71, 74, 77, 83, 98, 100, 110, 118, 118, 121, 126, 126, 127, 133, 142, 142, 146, 154, 162, 165, 165, 171, 178, 188, 193, 194, 198, 200, 204, 205, 212, 213, 229, 232, 234, 239, 255, 258, 269, 278, 287, 289, 299, 305, 310, 314]}, "dispersion_cm-1": {"(ζ, 0, 0)": {"ζ = 0": [0, 0, 0, 30, 39, 53, 61, 103, 110, 111, 121, 122, 122, 138, 141, 142, 150, 155, 158, 158, 158, 169, 170, 174, 178, 185, 193, 193, 197, 197, 211, 215, 217, 224, 226, 229, 238, 249, 257, 261, 268, 271, 275, 282, 301, 306, 306, 315], "ζ = 1/2*": [39, 49, 53, 60, 78, 78, 91, 97, 102, 112, 119, 120, 123, 125, 132, 139, 144, 148, 158, 159, 161, 161, 163, 175, 184, 192, 194, 195, 196, 201, 203, 210, 214, 223, 224, 226, 239, 252, 253, 259, 265, 276, 278, 283, 302, 302, 312, 315], "ζ = 1": [60, 77, 78, 84, 86, 94, 98, 104, 105, 113, 115, 116, 116, 121, 122, 128, 142, 142, 158, 158, 161, 166, 175, 180, 182, 184, 187, 194, 198, 198, 207, 212, 213, 217, 218, 223, 235, 250, 252, 258, 270, 270, 281, 289, 300, 304, 310, 319]}, "(0, ζ, 0)": {"ζ = 0": [0, 0, 0, 30, 39, 53, 61, 103, 110, 111, 121, 122, 122, 138, 141, 142, 150, 155, 158, 158, 158, 169, 170, 174, 178, 185, 193, 193, 197, 197, 211, 215, 217, 224, 226, 229, 238, 249, 257, 261, 268, 271, 275, 282, 301, 306, 306, 315], "ζ = 1/2*": [56, 59, 73, 80, 86, 88, 93, 97, 105, 107, 114, 123, 124, 129, 134, 135, 139, 143, 145, 149, 163, 169, 169, 171, 174, 189, 191, 194, 197, 199, 206, 211, 215, 218, 225, 232, 238, 238, 248, 257, 265, 282, 284, 293, 298, 302, 311, 315], "ζ = 1": [60, 77, 78, 84, 86, 94, 98, 104, 105, 113, 115, 116, 116, 121, 122, 128, 142, 142, 158, 158, 161, 166, 175, 180, 182, 184, 187, 194, 198, 198, 207, 212, 213, 217, 218, 223, 235, 250, 252, 258, 270, 270, 281, 289, 300, 304, 310, 319]}, "(0, 0, ζ)": {"ζ = 0": [0, 0, 0, 30, 39, 53, 61, 103, 110, 111, 121, 122, 122, 138, 141, 142, 150, 155, 158, 158, 158, 169, 170, 174, 178, 185, 193, 193, 197, 197, 211, 215, 217, 224, 226, 229, 238, 249, 257, 261, 268, 271, 275, 282, 301, 306, 306, 315], "ζ = 1/4*": [36, 40, 46, 54, 67, 71, 80, 102, 106, 110, 115, 123, 124, 130, 140, 142, 146, 152, 154, 161, 161, 167, 173, 173, 177, 183, 186, 189, 198, 203, 207, 208, 216, 218, 224, 227, 233, 252, 256, 259, 268, 279, 281, 286, 301, 303, 307, 313], "ζ = 1/2": [61, 61, 66, 66, 73, 73, 100, 100, 111, 111, 117, 117, 127, 127, 145, 145, 151, 151, 156, 156, 162, 162, 169, 169, 176, 176, 183, 183, 195, 195, 211, 211, 212, 212, 222, 222, 240, 240, 261, 261, 276, 276, 290, 290, 300, 300, 310, 310]}}, "density_of_states": {"bin_width_cm-1": 20, "percent_of_modes": [0, 0, 3, 6, 6, 9, 9, 9, 8, 9, 10, 7, 6, 5, 4, 7, 0]}, "mean_frequency_cm-1": 180, "mean_frequency_by_element_cm-1": {"Ni": 183, "Ge": 174}, "debye_temperature_of_the_mean_frequency_K": 345, "widest_gap_cm-1": 0, "zero_point_energy_meV_per_atom": 33.4, "vibrational_free_energy_meV_per_atom": {"50 K": 33, "100 K": 30, "200 K": 12, "298 K": -16, "600 K": -145, "1000 K": -374}, "vibrational_entropy_J_per_K_mol_atoms": {"50 K": 2.8, "100 K": 10.0, "200 K": 22.9, "298 K": 31.8, "600 K": 48.6, "1000 K": 61.2}, "isochoric_heat_capacity_J_per_K_mol_atoms": {"50 K": 6.2, "100 K": 14.9, "200 K": 21.4, "298 K": 23.2, "600 K": 24.5, "1000 K": 24.8}, "isochoric_specific_heat_at_298_K_J_per_g_K": 0.364, "mean_on_site_force_constant_N_per_m": {"Ni": 134, "Ge": 153}, "rms_displacement_along_one_axis_at_298_K_Å": {"Ni": 0.089, "Ge": 0.083}, "rms_displacement_along_one_axis_at_0_K_Å": {"Ni": 0.044, "Ge": 0.041}, "rms_displacement_by_axis_at_298_K_Å": {"Ni": {"a": 0.084, "b": 0.088, "c": 0.092}, "Ge": {"a": 0.086, "b": 0.079, "c": 0.082}}}, "ground_state": {"method": "r²SCAN", "program": "dft", "energy_above_hull_meV_per_atom": 0, "magnetic_order": "none"}, "notes_on_the_results": {"notes": ["The zone's boundary is listed only where a wave doubles the cell. The softest mode there has 67% of its kinetic energy on Ni and 33% on Ge. Ni moves furthest.", "The spectrum has no gap wider than 6 cm⁻¹.", "The remaining notes are on the crystal's structure and ground state.", "The crystal's relaxation began in space group C2 with 16 atoms in the primitive cell, and ended within 0.03 Å of the higher symmetry of space group C2/c."]}, "run_times": {"this_property": ["r²SCAN single point, 118 runs: from 15 s (16 atoms, 6×6×6 k-mesh) to 1.8 min (32 atoms, 108 k-points) on 16 vCPUs (AMD EPYC), summing to 2.1 h.", "phonopy, phonon spectrum and thermal properties from given force constants (16 atoms): 2 s on 4 vCPUs (Intel Xeon).", "phonopy, phonon density of states from given force constants (16 atoms): 2 s on 4 vCPUs (Intel Xeon).", "phonopy, phonon dispersion from given force constants (16 atoms): 1 s on 4 vCPUs (Intel Xeon).", "Together these used 34 vCPU-hours."]}}